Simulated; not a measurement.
{"formula": "Cs2Gd2TeS3", "space_group": "P3m1", "property": "refractive index and optical absorption", "method": {"name": "r²SCAN+rVV10 by independent particles, moved to HSE06's gap, without excitons, local fields, phonons or spin–orbit coupling", "program": "dft", "known_error": "We have no test on magnets, and in our tests on 54 other crystals with direct gaps over 1.2 eV, it missed the refractive index measured below the gap by 3% on average."}, "notes": ["In a magnet one shift for all transitions is crude, and those within an ion's own shell, which colour many such crystals, are missing. If p, d or f levels of Te form a band edge, spin–orbit coupling mixes them, which can brighten a weak or forbidden transition, though not one that parity forbids, and can shrink the spread between polarisations. r²SCAN+rVV10 misplaces the f levels of Gd, so the transitions from or to them are unreliable.", "The onsets share the error of HSE06's gap. In our tests on 150 semiconductors to which it gave 1 to 4 eV, HSE06 missed the measured gap by 0.3 eV on average, and was up to about 1 eV too narrow in ionic ones.", "The remaining notes are on the crystal's structure and ground state.", "The gap in r²SCAN+rVV10 is typically 20 to 30% too narrow, by our tests.", "With spin–orbit coupling a gap in r²SCAN+rVV10 is usually too narrow, so it needn't be nearer the real one than the gap without.", "r²SCAN+rVV10 can choose the wrong magnetic order, or give one to a crystal that really has none."], "caution": "Some of these results are doubtful; see the notes after them.", "values": {"refractive_index_at_long_wavelengths": 2.34, "electronic_permittivity": 5.46, "refractive_index_at_589_nm": 2.57, "refractive_index_at_589_nm_by_polarisation": {"across c": 2.64, "along c": 2.43}, "birefringence_at_long_wavelengths": 0.094, "birefringence_at_589_nm": 0.229, "abbe_number": null, "onset_of_direct_absorption_at_1_per_μm_eV": 2.41, "onset_above_band_gap_eV": 0.73, "onset_of_direct_absorption_at_10_per_μm_eV": 2.74, "direct_absorption_at_589_nm_per_μm": 0.25, "efficiency_of_an_ideal_solar_cell_0.5_μm_thick_by_direct_absorption_percent": 12.8}, "structure": {"cell": {"a": 4.197, "c": 16.502}, "sites": [["Cs", "1a", 0, 0, 0], ["Cs", "1b", "1/3", "2/3", 0.4786], ["Gd", "1c", "2/3", "1/3", 0.2391], ["Gd", "1c", "2/3", "1/3", 0.7618], ["Te", "1a", 0, 0, 0.6476], ["S", "1a", 0, 0, 0.3262], ["S", "1b", "1/3", "2/3", 0.1514], ["S", "1b", "1/3", "2/3", 0.847]], "relaxed_in": "r²SCAN+rVV10", "starting_structure": "a calculated one from the Open Quantum Materials Database"}, "ground_state": {"method": "r²SCAN+rVV10", "program": "dft", "energy_above_hull_meV_per_atom": 25, "magnetic_order": "antiferromagnetic", "kind_of_order_is_decided_in_this_method": false}, "notes_on_the_results": {"notes": ["Every transition is moved up by 0.39 eV, which makes the least direct gap 1.67 eV, as in HSE06. That is also its band gap.", "The transition across r²SCAN+rVV10's least direct gap is weak: its Kane energy 2|p|²/m is 0.05 eV, as a mean over polarisations (0.07 across c and 0.00 along c). That is summed over the 2 transitions within about 0.03 eV of the lowest. The first transition at that point whose mean Kane energy is 1 eV or more lies 1.50 eV higher.", "Direct absorption that is under 1 per μm, but can still matter in a thick piece, begins at the least direct gap of 1.67 eV.", "Some polarisation reaches 1 per μm at 2.16 eV, and at 2.94 eV all of them do, a spread of 0.78 eV. By axis, it is first reached at 2.39 eV across c and 2.94 eV along c.", "Up to 9 eV, the mean ε₂, smoothed by 0.1 eV, has a peak of 7.5 at 6.8 eV.", "Light of 589 nm lies above the direct gap, so the index there is the real part of a complex one, which we haven't tested and which can change fast with the wavelength. The mean index rises by 0.3055 from 656 to 486 nm, for an Abbe number of 5.1, which doesn't count, since the crystal absorbs at or near those wavelengths.", "Sunlight (AM1.5G) offers 23.3 mA/cm² above the band gap of 1.67 eV, of which a film 500 nm thick on a mirror, with no reflection at its front, absorbs 10.3. With only the radiative loss of a perfect absorber with that gap, a film's efficiency would be 12.8%.", "The order of its spins splits polarisations that the given structure makes alike, so the spread of the onsets is unsure, and the birefringence may owe something to that order.", "Spin–orbit coupling, which is left out, narrows the band gap by an estimated 0.22 eV, and may move the onsets by as much. The absorption at 589 nm could then be much stronger.", "The remaining notes are on the crystal's structure and ground state.", "The magnetic order is undecided, since the lowest states are too close to rank with confidence.", "The gap depends on the order: in r²SCAN+rVV10 and on the same k-points, another state, with a net moment of 7.0 μB per formula unit, has a gap that is 0.21 eV narrower."]}, "run_times": {"this_property": ["HSE06 single point with band energies (16 atoms, 18 k-points, bands at 6 k-points, spin-polarised): 2.1 min on 16 vCPUs (Intel Xeon).", "PBEsol+U single point (16 atoms, 6 k-points, spin-polarised): 19 s on 4 vCPUs (Intel Xeon).", "HSE06 single point (16 atoms, 18 k-points, spin-polarised): 61 s on 16 vCPUs (Intel Xeon).", "r²SCAN+rVV10 single point with independent-particle optics (16 atoms, 144 k-points, 224 bands, k·p interpolation between the k-points, spin-polarised): 3.6 min on 16 vCPUs (Intel Xeon).", "r²SCAN+rVV10 single point with independent-particle optics (16 atoms, 144 k-points, 1 k-point for the optics, 74 empty bands, spin-polarised): 2.9 min on 16 vCPUs (Intel Xeon).", "Together these used 2.6 vCPU-hours."]}}